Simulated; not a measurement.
{"formula": "CsLiF2", "space_group": "C2/c", "property": "infrared spectrum", "method": {"name": "r²SCAN, from the harmonic vibrations at Γ and the Born charges", "program": "dft", "known_error": "In our tests of r²SCAN on 200 measured infrared and Raman lines of 41 crystals, half of the frequencies were within 1.6% and nine in ten within 7%, soft ones worst, but no intensity was compared with a measurement."}, "notes": ["By symmetry, the optical modes are 11Ag + 13Bg, seen in Raman spectra alone; and 10Au + 11Bu, seen in infrared spectra alone.", "Only a few kinds of bond are examined in naming a mode's motion, so it may also stretch others.", "The lines are at their harmonic, transverse frequencies. Stability away from Γ wasn't calculated. Intensities are areas, averaged over directions and for a mole of the formula as it's written. A relative one has the largest as 100, and is null where symmetry forbids the line. Brackets give the direction of the field that is absorbed. Only the main shares of the kinetic energy are given.", "The remaining notes are on the crystal's structure and ground state.", "The gap of a halide in r²SCAN is typically 25 to 35% too narrow, by our tests."], "caution": "Some of these results are doubtful; see the notes after them.", "structure": {"cell": {"a": 5.999, "b": 11.65, "c": 8.116, "beta": 93.58}, "sites": [["Cs", "8f", 0.239, 0.0919, 0.4305], ["Li", "8f", 0.2466, 0.2005, 0.8613], ["F", "4e", 0, 0.3219, 0.25], ["F", "4e", 0, 0.8637, 0.25], ["F", "8f", 0.2264, 0.356, 0.9231]], "relaxed_in": "r²SCAN", "starting_structure": "a measured one from the Crystallography Open Database"}, "values": {"infrared_active_lines": 21, "strongest_line_cm-1": 487, "its_intensity_km_per_mol": 206, "total_intensity_km_per_mol": 878, "highest_polar_longitudinal_frequency_cm-1": 588, "lines": [{"frequency_cm-1": 39, "symmetry": "Bu (⊥ b)", "relative_intensity": 0, "raman_active": false, "kinetic_energy": "Cs 96%"}, {"frequency_cm-1": 43, "symmetry": "Au (∥ b)", "relative_intensity": 0, "raman_active": false, "kinetic_energy": "Cs 82%, F 17%"}, {"frequency_cm-1": 59, "symmetry": "Bg", "relative_intensity": null, "raman_active": true, "kinetic_energy": "Cs 97%"}, {"frequency_cm-1": 63, "symmetry": "Ag", "relative_intensity": null, "raman_active": true, "kinetic_energy": "Cs 82%, F 18%"}, {"frequency_cm-1": 65, "symmetry": "Bg", "relative_intensity": null, "raman_active": true, "kinetic_energy": "Cs 91%"}, {"frequency_cm-1": 67, "symmetry": "Ag", "relative_intensity": null, "raman_active": true, "kinetic_energy": "Cs 81%, F 19%"}, {"frequency_cm-1": 80, "symmetry": "Ag", "relative_intensity": null, "raman_active": true, "kinetic_energy": "Cs 91%"}, {"frequency_cm-1": 80, "symmetry": "Bg", "relative_intensity": null, "raman_active": true, "kinetic_energy": "Cs 98%"}, {"frequency_cm-1": 81, "symmetry": "Au (∥ b)", "relative_intensity": 18, "raman_active": false, "kinetic_energy": "Cs 52%, F 45%"}, {"frequency_cm-1": 84, "symmetry": "Au (∥ b)", "relative_intensity": 10, "raman_active": false, "kinetic_energy": "Cs 70%, F 28%"}, {"frequency_cm-1": 91, "symmetry": "Bg", "relative_intensity": null, "raman_active": true, "kinetic_energy": "F 89%"}, {"frequency_cm-1": 97, "symmetry": "Bu (⊥ b)", "relative_intensity": 21, "raman_active": false, "kinetic_energy": "F 75%, Cs 18%"}, {"frequency_cm-1": 97, "symmetry": "Ag", "relative_intensity": null, "raman_active": true, "kinetic_energy": "F 62%, Cs 35%"}, {"frequency_cm-1": 110, "symmetry": "Bu (⊥ b)", "relative_intensity": 10, "raman_active": false, "kinetic_energy": "F 87%"}, {"frequency_cm-1": 112, "symmetry": "Au (∥ b)", "relative_intensity": 0, "raman_active": false, "kinetic_energy": "F 81%, Cs 17%"}, {"frequency_cm-1": 112, "symmetry": "Bu (⊥ b)", "relative_intensity": 30, "raman_active": false, "kinetic_energy": "F 67%, Cs 24%"}, {"frequency_cm-1": 116, "symmetry": "Ag", "relative_intensity": null, "raman_active": true, "kinetic_energy": "F 86%"}, {"frequency_cm-1": 142, "symmetry": "Bg", "relative_intensity": null, "raman_active": true, "kinetic_energy": "F 92%"}, {"frequency_cm-1": 157, "symmetry": "Bg", "relative_intensity": null, "raman_active": true, "kinetic_energy": "F 93%"}, {"frequency_cm-1": 163, "symmetry": "Bu (⊥ b)", "relative_intensity": 0, "raman_active": false, "kinetic_energy": "F 86%"}, {"frequency_cm-1": 171, "symmetry": "Ag", "relative_intensity": null, "raman_active": true, "kinetic_energy": "F 99%"}, {"frequency_cm-1": 185, "symmetry": "Au (∥ b)", "relative_intensity": 0, "raman_active": false, "kinetic_energy": "F 95%"}, {"frequency_cm-1": 188, "symmetry": "Au (∥ b)", "relative_intensity": 0, "raman_active": false, "kinetic_energy": "F 91%"}, {"frequency_cm-1": 194, "symmetry": "Bg", "relative_intensity": null, "raman_active": true, "kinetic_energy": "F 82%, Li 17%"}, {"frequency_cm-1": 216, "symmetry": "Bu (⊥ b)", "relative_intensity": 2, "raman_active": false, "kinetic_energy": "F 95%"}, {"frequency_cm-1": 239, "symmetry": "Au (∥ b)", "relative_intensity": 0, "raman_active": false, "kinetic_energy": "F 93%"}, {"frequency_cm-1": 239, "symmetry": "Ag", "relative_intensity": null, "raman_active": true, "kinetic_energy": "F 96%"}, {"frequency_cm-1": 249, "symmetry": "Bu (⊥ b)", "relative_intensity": 14, "raman_active": false, "kinetic_energy": "F 91%"}, {"frequency_cm-1": 253, "symmetry": "Bg", "relative_intensity": null, "raman_active": true, "kinetic_energy": "F 94%"}, {"frequency_cm-1": 282, "symmetry": "Bg", "relative_intensity": null, "raman_active": true, "kinetic_energy": "F 95%"}, {"frequency_cm-1": 313, "symmetry": "Ag", "relative_intensity": null, "raman_active": true, "kinetic_energy": "F 98%"}, {"frequency_cm-1": 346, "symmetry": "Bu (⊥ b)", "relative_intensity": 10, "raman_active": false, "kinetic_energy": "F 92%"}, {"frequency_cm-1": 347, "symmetry": "Bg", "relative_intensity": null, "raman_active": true, "kinetic_energy": "F 93%"}, {"frequency_cm-1": 420, "symmetry": "Bg", "relative_intensity": null, "raman_active": true, "kinetic_energy": "Li 92%", "motion": "stretches Li–F"}, {"frequency_cm-1": 426, "symmetry": "Ag", "relative_intensity": null, "raman_active": true, "kinetic_energy": "Li 92%", "motion": "stretches Li–F"}, {"frequency_cm-1": 471, "symmetry": "Bu (⊥ b)", "relative_intensity": 5, "raman_active": false, "kinetic_energy": "Li 83%, F 17%", "motion": "stretches Li–F"}, {"frequency_cm-1": 481, "symmetry": "Au (∥ b)", "relative_intensity": 99, "raman_active": false, "kinetic_energy": "Li 88%", "motion": "stretches Li–F"}, {"frequency_cm-1": 487, "symmetry": "Bu (⊥ b)", "relative_intensity": 100, "raman_active": false, "kinetic_energy": "Li 79%, F 21%", "motion": "stretches Li–F"}, {"frequency_cm-1": 496, "symmetry": "Ag", "relative_intensity": null, "raman_active": true, "kinetic_energy": "Li 98%", "motion": "stretches Li–F"}, {"frequency_cm-1": 506, "symmetry": "Au (∥ b)", "relative_intensity": 2, "raman_active": false, "kinetic_energy": "Li 86%", "motion": "stretches Li–F"}, {"frequency_cm-1": 509, "symmetry": "Bg", "relative_intensity": null, "raman_active": true, "kinetic_energy": "Li 73%, F 27%", "motion": "stretches Li–F"}, {"frequency_cm-1": 527, "symmetry": "Bu (⊥ b)", "relative_intensity": 91, "raman_active": false, "kinetic_energy": "Li 77%, F 23%", "motion": "stretches Li–F"}, {"frequency_cm-1": 527, "symmetry": "Au (∥ b)", "relative_intensity": 11, "raman_active": false, "kinetic_energy": "Li 97%", "motion": "stretches Li–F"}, {"frequency_cm-1": 555, "symmetry": "Ag", "relative_intensity": null, "raman_active": true, "kinetic_energy": "Li 97%", "motion": "stretches Li–F"}, {"frequency_cm-1": 584, "symmetry": "Bg", "relative_intensity": null, "raman_active": true, "kinetic_energy": "Li 84%, F 15%", "motion": "stretches Li–F"}]}, "ground_state": {"method": "r²SCAN", "program": "dft", "energy_above_hull_meV_per_atom": 0, "magnetic_order": "none"}, "notes_on_the_results": {"notes": ["The second strongest line, at 481 cm⁻¹, is 99% as strong as the strongest, so a small error could make them change places.", "The Born charges, as means over directions and each element's atoms, are 1.32 for Cs, 1.00 for Li and −1.16 for F."]}, "run_times": {"this_property": ["r²SCAN DFPT Γ-point phonons, permittivity and Born charges with their ground state (16 atoms, 45 k-points, further k-points of its own for the field's response): 27 s on 16 vCPUs (AMD EPYC)."]}}